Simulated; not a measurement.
{"formula": "Cs5Nb2S4Br9", "space_group": "Immm", "property": "relaxed structure and formation energy", "method": {"name": "r²SCAN+rVV10", "program": "dft", "known_error": "On compounds with a large volume per atom in our tests, it missed measured formation enthalpies by 0.06 eV per atom and volumes by 1.7% on average. Its competing phases and elements may have used one too. Put on one zero, their energies agreed within 0.13 meV per atom in nine of ten, but about one magnetic run in fifty ended in another state."}, "notes": ["A learned potential took the relaxation's first steps, and DFT finished it. No distortion of lower symmetry was looked for, except any that an order of spins or orbitals brings, so the crystal may be unstable against one.", "The hull is built from a list of measured and predicted phases of these elements, in the same method. Most of those were relaxed by a learned potential and then loosely by DFT, which in a few left the potential's cell as it was.", "In our tests the cohesive energies of 22 transition metals missed by 0.4 eV per atom on average, and a compound carries its elements' errors in proportion.", "A label such as Cs1 counts that element's sites, in the structure's order.", "The formation energy is relative to bcc Cs, bcc Nb, orthorhombic S₈ and solid Br₂.", "Our list of phases has no other structure of this formula, so none was compared.", "The gap in r²SCAN+rVV10 is typically 20 to 30% too narrow, by our tests."], "structure": {"cell": {"a": 7.421, "b": 10.999, "c": 16.465}, "sites": [["Cs", "2a", 0, 0, 0], ["Cs", "8l", 0, 0.2754, 0.3409], ["Nb", "4j", 0.5, 0, 0.4122], ["S", "8n", 0.2389, 0.4085, 0], ["Br", "2b", 0, 0.5, 0.5], ["Br", "8l", 0, 0.2525, 0.1282], ["Br", "8m", 0.2547, 0, 0.2914]], "relaxed_in": "r²SCAN+rVV10", "before_relaxation": {"source": "a calculated one from the Materials Project", "space_group": "Immm", "cell": {"a": 7.717, "b": 11.236, "c": 16.985}, "sites": [["Cs", "2a", 0, 0, 0], ["Cs", "8l", 0, 0.2765, 0.3391], ["Nb", "4j", 0.5, 0, 0.4134], ["S", "8n", 0.2297, 0.4102, 0], ["Br", "2b", 0, 0.5, 0.5], ["Br", "8l", 0, 0.2557, 0.127], ["Br", "8m", 0.2598, 0, 0.2959]]}}, "values": {"formation_energy_eV_per_atom": -1.547, "energy_above_hull_meV_per_atom": 0, "cohesive_energy_eV_per_atom": 3.7, "band_gap_eV": 1.98, "gap_is_direct": true, "least_direct_gap_eV": 1.98, "density_g_per_cm3": 4.19, "volume_Å3_per_atom": 33.6, "magnetic_order": "none", "dimensions_of_bonding": 3, "is_polar": false, "nearest_neighbours_Å": {"S–S": 2.01, "Nb–S": 2.5, "Nb–Br": 2.7, "Cs–Br": 3.49}, "neighbours": {"Cs1": "6 Br (4 at 3.49 and 2 at 3.71 Å) [CsBr₆ octahedron, angles 74 to 106°]", "Cs2": "8 Br at 3.51 to 3.76 Å and 2 S at 3.83 Å", "Nb": "4 S at 2.50 Å, 4 Br (2 at 2.70 and 2 at 2.80 Å) and 1 Nb at 2.89 Å", "S": "1 S at 2.01 Å, 2 Nb at 2.50 Å and 2 Cs at 3.83 Å", "Br1": "6 Cs (4 at 3.60 and 2 at 3.71 Å)", "Br2 and Br3": "1 Nb at 2.70 to 2.80 Å and 4 Cs at 3.49 to 3.76 Å"}, "lowest_mixture_of_other_formulas": [{"formula": "Cs2NbSBr5", "space_group": "I4mm", "share_of_atoms": 0.6, "formation_energy_eV_per_atom": -1.552, "structure_is_by_analogy": true}, {"formula": "CsBr", "space_group": "Pm-3m", "share_of_atoms": 0.233, "formation_energy_eV_per_atom": -2.06, "structure_is_from": "the Materials Project"}, {"formula": "NbS3", "space_group": "P2_1/m", "share_of_atoms": 0.133, "formation_energy_eV_per_atom": -0.973, "structure_is_from": "the Materials Project"}, {"formula": "S", "share_of_atoms": 0.033}], "energy_above_that_mixture_meV_per_atom": -6}, "notes_on_the_results": {"notes": ["Through its 4 S and 4 Br, Nb shares a face with 1 Nb. That count leaves out Cs.", "The relaxed crystal is itself among the listed phases, one from the Materials Project, and the Materials Project or the COD lists a sample in its space group.", "No moments survive from a start with parallel spins.", "The band gap is direct, at the zone-boundary point k = (0.5, 0.5, 0). Here k is in the reciprocal axes of the conventional cell."]}, "run_times": {"relaxation_and_ground_state": ["r²SCAN+rVV10 single point (20 atoms, 16 k-points, spin-polarised): 26 s on 4 vCPUs (AMD EPYC).", "r²SCAN+rVV10 single point (20 atoms, 72 k-points): 11 s on 16 vCPUs (AMD EPYC).", "r²SCAN+rVV10 relaxation (20 atoms, 16 k-points, 6 steps): 12 s on 16 vCPUs (AMD EPYC).", "r²SCAN+rVV10 single point with band energies, 2 runs (20 atoms, 16 k-points): 9 s (bands at 16 k-points) and 13 s (bands at 35 k-points) on 16 vCPUs (AMD EPYC).", "Together these used 14 vCPU-minutes."]}}